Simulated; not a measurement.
{"formula": "Na2WF6", "space_group": "P4_2/mnm", "property": "orbital make-up of the electronic states", "method": {"name": "r²SCAN+U (U = 3 eV on W), with Löwdin's projections of the states", "program": "our DFT code", "known_error": "In our tests on eleven compounds of Cr to Ni, VASP's U, which acts on other orbitals than our DFT code's, gave the d states 1 to 9 points more of the valence edge, in one made the lowest empty state another band's, and moved the d states' centre up by up to 0.4 eV and the anion's p down by up to 0.6 in the five where those were compared, while another choice of orbitals often changes a share by 10 to 60% of itself."}, "notes": ["Our DFT code projects the states on free atoms' orbitals, made orthogonal by Löwdin's method, and our own script averages over energy, so counts and shares are approximate.", "A shell's centre is the mean energy of the middle 80% of its filled states, over all its element's atoms, and its marks are the means around their 10% and 90% points. Its count includes its share of the bonds, so a formally empty shell has one too.", "What a shell has below the lowest energy that is counted, as in the 2s bands of N, O and F, is left out, so its count can be short.", "Energies are from the valence-band top, and states are counted down to −12 eV. A shell may have gaps between its marks, so its centre is a mean and needn't be a level. Weight in a distant band can pull a mark far out, and the centre too.", "The U lowers the filled states of the shell that it acts on and raises the empty ones, so these figures depend on its size.", "The shares of the highest filled and the lowest empty state are means over any states that are degenerate with them. Those within 0.3 eV can differ, since a flatter band nearby can outweigh that state.", "The rest of the states lies in shells that aren't named, such as most elements' outer s, or in no orbital, as between the atoms. Most metals' empty p shells aren't projected on, so their neighbours' counts and shares take in part of that weight.", "These states are calculated without spin–orbit coupling, which would split W 5d.", "The remaining notes are on the crystal's structure and ground state.", "The gap in r²SCAN+U may be too narrow, but a U on Mo or W can also open a gap in a crystal that is really a metal.", "The magnetic orders were compared without spin–orbit coupling, which is strong on W, and can change which is lowest.", "r²SCAN+U can choose the wrong magnetic order, or give one to a crystal that really has none."], "caution": "The crystal's structure or ground state is in some doubt; see the notes after the results.", "structure": {"cell": {"a": 4.969, "c": 10.298}, "sites": [["Na", "4e", 0, 0, 0.3353], ["W", "2a", 0, 0, 0], ["F", "4f", 0.2791, 0.2791, 0], ["F", "8j", 0.3187, 0.3187, 0.3514]], "relaxed_in": "r²SCAN+U (U = 3 eV on W)", "starting_structure": "a calculated one from the Alexandria database"}, "values": {"filled_shells": {"W 5d": {"electrons_per_atom": 3.3, "centre_eV": -4.0, "lower_mark_eV": -6.9, "upper_mark_eV": -0.1}, "F 2p": {"electrons_per_atom": 5.6, "centre_eV": -4.98, "lower_mark_eV": -6.6, "upper_mark_eV": -4.0}}, "shares_within_0.3_eV_of_the_valence_band_top_percent": {"W 5d": 65, "F 2p": 33, "the rest": 3}, "shares_within_0.3_eV_of_the_conduction_band_bottom_percent": {"W 5d": 78, "F 2p": 19, "the rest": 4}, "shares_of_the_highest_filled_state_percent": {"W 5d": 63, "F 2p": 35, "the rest": 3}, "shares_of_the_lowest_empty_state_percent": {"W 5d": 76, "F 2p": 19, "the rest": 5}, "other_spins_edge_below_the_valence_band_top_eV": 3.73, "other_spins_edge_above_the_conduction_band_bottom_eV": 0.97, "top_and_bottom_have_opposite_spins": false}, "ground_state": {"method": "r²SCAN+U", "program": "our DFT code", "energy_above_hull_meV_per_atom": 0, "magnetic_order": "ferromagnetic", "kind_of_order_is_decided_in_this_method": false}, "notes_on_the_results": {"notes": ["The remaining notes are on the crystal's structure and ground state.", "The lowest calculated mixture of competing phases rests on the fitted energy of W, with which that metal's compounds are usually off by 0.1 eV for each of its atoms, and seldom by over 0.3. Alloys and other metal-rich compounds of W are left out in r²SCAN+U, and one of them might lower the mixture.", "The magnetic order is undecided, since the lowest states are too close to rank with confidence.", "The electrons with a U may settle in several states, and this is the lowest that a search found in this cell."]}, "run_times": {"this_property": ["Our DFT code, r²SCAN+U single point with density of states (18 atoms, 75 k-points, 726-point k-mesh for the density of states, spin-polarised): 37 s on 16 vCPUs (Intel Xeon)."]}}